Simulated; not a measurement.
{"formula": "YMg", "space_group": "Pm-3m", "property": "relaxed structure and ground state", "method": {"name": "r²SCAN+rVV10", "program": "dft", "in_general": "The crystal is relaxed with density functional theory in a plane-wave PAW code, using r²SCAN+rVV10, with spin. That is r²SCAN, a meta-GGA functional, with the nonlocal rVV10 term for dispersion forces. DFT starts from a learned potential's guess (PET-MAD or PET-OMat) where that lies near the starting structure, and from the starting structure too where the guess goes far. A few collinear magnetic orders are tried wherever a moment survives, and the relaxation keeps the starting symmetry unless such an order lowers it. All this is at 0 K, for perfectly ordered crystals, without zero-point energy, spin–orbit coupling or a Hubbard U."}, "values": {"volume_Å3_per_atom": 27.52, "density_g_per_cm3": 3.42, "formation_energy_eV_per_atom": -0.111, "cohesive_energy_eV_per_atom": 3.19, "band_gap_eV": 0.0, "magnetic_order": "none"}, "structure": {"cell": {"a": 3.804}, "sites": [["Y", "1a", 0, 0, 0], ["Mg", "1b", 0.5, 0.5, 0.5]], "relaxed_in": "r²SCAN+rVV10", "starting_structure": "a measured one from the Crystallography Open Database", "before_relaxation": {"space_group": "Pm-3m", "cell": {"a": 3.797}, "sites": [["Y", "1a", 0, 0, 0], ["Mg", "1b", 0.5, 0.5, 0.5]]}}, "measured": ["Measured at an unlisted temperature: a = 3.797 Å (Zanicchi et al., Journal of the Less-Common Metals 142, L31, 1988; COD 1539461). The relaxed volume is 0.6% larger."], "notes_on_the_results": {"notes": ["Relaxed YMg: space group Pm-3m, 2 atoms in the primitive cell, 27.52 Å³ per atom, 3.42 g/cm³", "Neighbours: Y has 8 Mg at 3.29 Å and 6 Y at 3.80 Å. Mg has 8 Y at 3.29 Å [cube]. The shortest Mg–Mg distance is 3.80 Å.", "Formation energy: −0.111 eV per atom, from hcp Y (space group P6_3/mmc, ferromagnetic in r²SCAN+rVV10, unlike the real metal; the moments lower it by about 40 meV per atom) and hcp Mg (space group P6_3/mmc).", "Magnetism: no moments. No lower state came from starting with parallel or opposed spins.", "Band gap (r²SCAN+rVV10): none, so it is a metal. The density of states at the Fermi level, averaged over about 0.1 eV, is 1.20 per eV per atom."]}, "run_times": {"this_calculation": ["r²SCAN+rVV10 single point, 9 runs: from 3 s (2 atoms, 256 k-points, spin-polarised) to 5 s (4 atoms, 512 k-points, spin-polarised, light settings) on 4 vCPUs (AMD EPYC), summing to 32 s.", "r²SCAN+rVV10 relaxation, 2 runs (2 atoms): 4 s (13×13×13 k-mesh, 4 steps) and 4 s (4,000 k-points, 2 steps) on 4 vCPUs (AMD EPYC).", "r²SCAN+rVV10 single point with band energies (2 atoms, 864 k-points, bands at 140 k-points): 3 s on 4 vCPUs (AMD EPYC).", "Together these used 2.9 vCPU-minutes."]}}